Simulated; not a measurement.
{"formula": "Nb5Al3B", "space_group": "P6_3/mcm", "property": "electric field gradients and quadrupole couplings", "method": {"name": "r²SCAN", "program": "dft", "known_error": "In our tests on 74 crystals, 83 quadrupole couplings of various elements lay typically 10% from the measured ones, and within 25% four times in five, though small ones can be far off."}, "notes": ["The gradients are for atoms at rest. Vzz is the tensor's principal value of largest size. A coupling is the size of eQVzz/h, for the isotope's tabulated quadrupole moment Q (Stone, IAEA, INDC(NDS)-0833, 2021). A site's number counts its element's sites in the structure's order."], "caution": "Some of these results are doubtful; see the notes after them.", "values": {"sites": {"Nb1": {"Vzz_1e21_V_per_m2": -2.62, "asymmetry": 0.0, "isotope": "93Nb", "quadrupole_coupling_size_MHz": 20.3, "highest_NQR_line_MHz": 3.38}, "Nb2": {"Vzz_1e21_V_per_m2": 3.05, "asymmetry": 0.49, "isotope": "93Nb", "quadrupole_coupling_size_MHz": 23.6, "highest_NQR_line_MHz": 3.86}, "Al": {"Vzz_1e21_V_per_m2": -2.2, "asymmetry": 0.6, "Vzz_axis": "at right angles to c", "isotope": "27Al", "quadrupole_coupling_size_MHz": 7.81, "highest_NQR_line_MHz": 2.21}, "B": {"Vzz_1e21_V_per_m2": 0.54, "asymmetry": 0.0, "isotope": "11B", "quadrupole_coupling_size_MHz": 0.53, "highest_NQR_line_MHz": 0.265}}}, "structure": {"cell": {"a": 7.888, "c": 5.305}, "sites": [["Nb", "4d", "1/3", "2/3", 0], ["Nb", "6g", 0.2404, 0, 0.25], ["Al", "6g", 0.5972, 0, 0.25], ["B", "2b", 0, 0, 0]], "relaxed_in": "r²SCAN", "starting_structure": "a guess, made by putting other elements into another crystal's structure, and relaxing or resizing it with learned potentials"}, "ground_state": {"method": "r²SCAN", "program": "dft", "energy_above_hull_meV_per_atom": 15, "magnetic_order": "none"}, "notes_on_the_results": {"notes": ["By Löwdin's projections, Al's p orbital along the axis of Vzz holds 0.86 electrons, and the two across it 0.77 each on average. These counts move charge from anions to cations, so they compare only between sites with like neighbours, and to about 0.03 electron. In our tests an imbalance of under 0.2 electron followed the gradient poorly.", "At Nb1, Nb2 and B, a coarser mesh of k-points may change the gradient by up to a quarter, or by 0.04 × 10²¹ V/m² where it is small."]}, "run_times": {"this_property": ["r²SCAN single point with electric field gradients, 2 runs (18 atoms): 8 s (490 k-points) and 10 s (768 k-points) on 16 vCPUs (AMD EPYC).", "r²SCAN single point (18 atoms, 490 k-points): 15 s on 16 vCPUs (Intel Xeon).", "Together these used 8.8 vCPU-minutes."]}}